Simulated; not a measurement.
{"formula": "LuFe2", "space_group": "Fd-3m", "property": "relaxed structure and ground state", "method": {"name": "B3LYP", "program": "dft", "in_general": "The crystal is relaxed with density functional theory in a plane-wave PAW code, using B3LYP, a hybrid functional that was fitted to molecules, with a fifth of exact exchange, with spin. DFT starts from a learned potential's guess (PET-MAD or PET-OMat) where that lies near the starting structure, and from the starting structure too where the guess goes far. A few collinear magnetic orders are tried wherever a moment survives, and the relaxation keeps the starting symmetry unless such an order lowers it. All this is at 0 K, for perfectly ordered crystals, without zero-point energy, spin–orbit coupling, a Hubbard U or long-range dispersion forces. Here r²SCAN relaxes each crystal first and searches its magnetic orders. B3LYP then relaxes it again on a coarser k-mesh, and its energy is corrected to the usual mesh by the change that r²SCAN shows between the two. In HSE06, where we tested it, that leaves an error of about 2 meV per atom in an insulator, and up to 20 in a metal. Where both functionals give a crystal no moments and a gap of over 0.15 eV, and r²SCAN shows that the coarser mesh displaces its structure, that is corrected in the same way.", "caveats": ["In a magnetic alloy or element, B3LYP has several states of the d orbitals, and one of lower symmetry may lie below this one. In our tests in HSE06 one did in four of eight such metals, by 0.04 to 0.21 eV per atom."]}, "notes": ["B3LYP began from r²SCAN's result, and ran on a coarser k-mesh. Its energy is corrected to the usual mesh by the change that r²SCAN shows between the two, which in a metal leaves it uncertain by 5 to 20 meV per atom."], "structure": {"origin_choice": 2, "cell": {"a": 7.374}, "sites": [["Lu", "8a", 0.125, 0.125, 0.125], ["Fe", "16d", 0.5, 0.5, 0.5]], "relaxed_in": "B3LYP", "starting_structure": "a calculated one from the Materials Project", "before_relaxation": {"space_group": "Fd-3m", "origin_choice": 2, "cell": {"a": 7.204}, "sites": [["Lu", "8a", 0.125, 0.125, 0.125], ["Fe", "16d", 0.5, 0.5, 0.5]]}}, "values": {"volume_Å3_per_atom": 16.71, "density_g_per_cm3": 9.5, "formation_energy_eV_per_atom": 0.011, "band_gap_eV": 0.0, "magnetic_order": "ferrimagnetic", "net_spin_moment_μB_per_formula_unit": 3.76, "largest_atomic_spin_moment_μB": 2.7}, "notes_on_the_results": {"notes": ["Relaxed LuFe₂: space group Fd-3m, 6 atoms in the primitive cell, 16.71 Å³ per atom, 9.50 g/cm³", "Neighbours: Lu has 12 Fe at 3.06 Å and 4 Lu at 3.19 Å. Fe has 6 Fe at 2.61 Å and 6 Lu at 3.06 Å [icosahedron].", "Formation energy: 0.011 eV per atom, from hcp Lu (space group P6_3/mmc, ferromagnetic in the lowest state that our search found in B3LYP, unlike the real metal) and ferromagnetic bcc Fe (space group Im-3m).", "Magnetism: ferrimagnetic, with a net moment of 3.76 μB per formula unit (μ₀M = 0.875 T). The moments within atomic spheres, whose radii are about 0.4 of each atom's shortest bond and so grow with it, are Lu −0.58, Fe 2.70 μB. This order is the lowest that a search in r²SCAN found from seven collinear starts. In r²SCAN itself, the best order with opposed spins lies 82 meV per Fe above parallel spins.", "A second start, with a U on the open shells, didn't converge in at least one of the states that were compared. So a lower state may have been missed, which can lie 0.2 eV per atom below this one. In a magnetic alloy or element, B3LYP has several states of the d orbitals, and one of lower symmetry may lie below this one. In our tests in HSE06 one did in four of eight such metals, by 0.04 to 0.21 eV per atom.", "r²SCAN had relaxed the crystal to 15.64 Å³ per atom.", "Band gap (B3LYP): none, so it is a metal."]}, "run_times": {"this_calculation": ["r²SCAN single point, 2 runs (6 atoms, spin-polarised): 6 s (7×7×7 k-mesh, light settings) and 14 s (5×5×5 k-mesh) on 4 vCPUs (AMD EPYC).", "r²SCAN relaxation (6 atoms, 432 k-points, spin-polarised, 7 steps): 13 s on 4 vCPUs (AMD EPYC).", "r²SCAN relaxation, 2 runs (12 atoms, spin-polarised): 31 s (242 k-points, 7 steps) and 36 s (192 k-points, 6 steps) on 16 vCPUs (AMD EPYC).", "r²SCAN single point, 12 runs: from 3 s (6 atoms, 7×7×7 k-mesh, light settings) to 23 s (12 atoms, 256 k-points, spin-polarised, light settings) on 4 vCPUs (AMD EPYC), summing to 2.1 min.", "r²SCAN single point, 2 runs (12 atoms, 500 k-points, spin-polarised): 17 to 31 s each on 16 vCPUs (AMD EPYC).", "B3LYP single point, 3 runs (spin-polarised): from 76 s (6 atoms, 128 k-points) to 12 min (12 atoms, 64 k-points) on 16 vCPUs (AMD EPYC), summing to 15 min.", "B3LYP single point, with its SCF unconverged, 2 runs (12 atoms, 64 k-points, spin-polarised): 83 s to 3.1 min each on 16 vCPUs.", "B3LYP relaxation, 2 runs (spin-polarised): 1.8 min (6 atoms, 128 k-points, 4 steps) and 28 min (12 atoms, 64 k-points, 7 steps) on 16 vCPUs (AMD EPYC).", "Together these used 14 vCPU-hours."]}}